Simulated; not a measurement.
{"formula": "AgInTeS", "space_group": "I2_12_12_1", "property": "second-order optical susceptibility", "method": {"name": "r²SCAN perturbation theory to third order, for the electrons at low frequency with the ions held, on the structure from r²SCAN+rVV10", "program": "The DFT code, with our own scripts for the figures over directions", "known_error": "In our tests on CdTe, ZnGeP₂, GaAs and ZnO, whose gaps in r²SCAN are under 1.5 eV, the largest entries were 1.2, 1.2, 1.35 and 3.2 times those measured with infrared light (ZnO's by Zu et al., arXiv:2304.14532), and a smaller entry was far rougher."}, "notes": ["The response has local fields but no excitons, and keeps r²SCAN's own gap, which is about 0.8 eV on its k-mesh, though a mesh can miss the band edges.", "d is half of χ⁽²⁾, in Voigt's notation with x, y and z along a, b and c. Symmetry, and Kleinman's at low frequency, gives the entries that aren't listed, and all change sign in the inverted crystal.", "A powder's d is Kurtz and Perry's root mean square over orientations, which ignores phase matching. The largest d is a size, without its sign.", "A direction in square brackets is a lattice vector's.", "The values leave out spin–orbit coupling.", "The remaining notes are on the crystal's structure and ground state.", "r²SCAN+rVV10 puts Cu's and Ag's filled d levels too high, so such a compound's gap is typically 0.6 to 1.1 eV too narrow, and can close.", "With spin–orbit coupling a gap in r²SCAN+rVV10 is usually too narrow, so it needn't be nearer the real one than the gap without."], "caution": "Some of these results are doubtful; see the notes after them.", "structure": {"cell": {"a": 6.017, "b": 6.318, "c": 11.949}, "sites": [["Ag", "4c", 0, 0.25, 0.0927], ["In", "4c", 0, 0.25, 0.6194], ["Te", "4a", 0.7733, 0, 0.25], ["S", "4b", 0.25, 0.975, 0]], "relaxed_in": "r²SCAN+rVV10", "starting_structure": "a calculated one, made by putting other elements into a structure from the Materials Project or the Crystallography Open Database and relaxing it with the learned potential PET-OMat"}, "values": {"powder_d_pm_per_V": 36.8, "largest_d_with_pump_and_harmonic_polarised_alike_pm_per_V": 50.3, "light_polarised_for_that_d": "along [221]", "d_pm_per_V": {"d14": 43.6}, "refractive_indices_for_light_polarised": {"along a": 2.855, "along b": 2.865, "along c": 2.848}, "miller_ratio_pm_per_V": 0.101}, "ground_state": {"method": "r²SCAN+rVV10", "program": "dft", "energy_above_hull_meV_per_atom": 44, "magnetic_order": "none"}, "notes_on_the_results": {"notes": ["Miller's ratio is the powder's d over the cube of the mean linear susceptibility. The run bounds its own numerical error at 0.02 pm/V in an entry of d.", "A polar vibration, at 6i cm⁻¹, is too near zero to tell whether the crystal would distort."]}, "run_times": {"this_property": ["r²SCAN DFPT Raman tensors and χ⁽²⁾ with their ground state (8 atoms, 4×4×4 k-mesh, 7×7×7 k-mesh for the density and further k-points of its own for the field's response): 13 min on 16 vCPUs (AMD EPYC)."]}}